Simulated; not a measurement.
{"formula": "BaCaPI", "space_group": "R3m", "property": "spin–orbit splittings at the band edges", "method": {"name": "r²SCAN with spin–orbit coupling", "program": "dft", "known_error": "In our tests on 11 semiconductors with no atom heavier than tellurium, r²SCAN's split-off energies were typically 5% under the measured ones (in Carrier and Wei, arXiv:cond-mat/0403409), while its gaps are usually too narrow, and its spin splittings have had only one test against measurement (Sakano et al., arXiv:1205.3005)."}, "notes": ["The bands, and so the gap, were made self-consistent with spin–orbit coupling, with no atom moved.", "Coordinates of k are in the reciprocal axes of the conventional cell.", "The remaining notes are on the crystal's structure and ground state.", "The gap in r²SCAN+rVV10 is typically 20 to 30% too narrow, by our tests."], "values": {"r²SCAN_gap_without_the_coupling_eV": 1.73, "r²SCAN_gap_with_the_coupling_eV": 1.7, "valence_top_at": "Γ", "conduction_bottom_at": "zone-boundary point k = (0, 0.5, 1)", "valence_spin_splitting_meV": 0, "valence_spin_splitting_coefficient_α_eV_Å": "under 0.05", "conduction_spin_splitting_meV": 0, "conduction_spin_splitting_coefficient_α_eV_Å": "under 0.05"}, "structure": {"cell": {"a": 4.49, "c": 23.553}, "sites": [["Ba", "3a", 0, 0, 0], ["Ca", "3a", 0, 0, 0.4638], ["P", "3a", 0, 0, 0.7408], ["I", "3a", 0, 0, 0.224]], "relaxed_in": "r²SCAN+rVV10", "starting_structure": "a calculated one from the Open Quantum Materials Database"}, "ground_state": {"method": "r²SCAN+rVV10", "program": "dft", "energy_above_hull_meV_per_atom": 27, "magnetic_order": "none"}, "notes_on_the_results": {"notes": ["Without the coupling, neither edge is a threefold level that lies clear of the other bands, so no split-off energy is given.", "Spins at the valence edge: the band's two branches lie within 1 meV of each other. Near Γ they have no splitting that is linear in k, or one with a coefficient under 0.05 eV Å.", "Spins at the conduction edge: the band's two branches lie within 1 meV of each other. Near the zone-boundary point k = (0, 0.5, 1) they have no splitting that is linear in k, or one with a coefficient under 0.05 eV Å. The fit gives about 0.039, which is too small to be resolved here."]}, "run_times": {"this_property": ["r²SCAN single point, 2 runs (4 atoms): 5 s (64 k-points) and 11 s (338 k-points) on 4 vCPUs (Intel Xeon).", "r²SCAN single point with band energies, 2 runs (4 atoms, 64 k-points): 7 s (bands at 8 k-points) and 15 s (bands at 51 k-points) on 4 vCPUs (Intel Xeon).", "r²SCAN+SOC single point with band energies (4 atoms, 64 k-points, with a search for the band edges over many further k-points): 22 s on 16 vCPUs (Intel Xeon).", "Together these used 8.4 vCPU-minutes."]}}